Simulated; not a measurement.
{"formula": "C16H14O6Zn", "space_group": "P2_1", "property": "band gap under pressure", "method": {"name": "r²SCAN+rVV10, from cells of slightly less and more volume with the shape and atoms relaxed, at 0 K", "program": "dft", "known_error": "In our tests of r²SCAN on nine mostly stiff crystals without moments, the gap's dE/d ln V was on average 1.0 eV from the measured one and its dE/dP 7 meV per GPa, though a soft crystal's error per GPa can be many times that."}, "notes": ["Its molecules, chains or layers are only weakly bound to one another, so the modulus, and any slope per GPa, is rough.", "The remaining notes are on the crystal's structure and ground state.", "The gap in r²SCAN+rVV10 is typically 20 to 30% too narrow, by our tests."], "caution": "Some of these results are doubtful; see the notes after them.", "values": {"gap_slope_with_pressure_meV_per_GPa": -56.9, "gap_slope_with_log_volume_eV": 1.03, "least_direct_gap_slope_with_log_volume_eV": 0.89, "hydrostatic_bulk_modulus_GPa": 18.1}, "structure": {"cell": {"a": 5.438, "b": 7.785, "c": 15.788, "beta": 97.69}, "sites": [["Zn", "2a", 0.0051, -0.007, 0.074], ["H", "2a", 0.0303, 0.3519, 0.5915], ["H", "2a", 0.1311, 0.8387, 0.5276], ["H", "2a", 0.2198, 0.6695, 0.2507], ["H", "2a", 0.2183, 0.1991, 0.9318], ["H", "2a", 0.1666, 0.1518, 0.3469], ["H", "2a", 0.2413, 0.7537, 0.8087], ["H", "2a", 0.2547, 0.3473, 0.7356], ["H", "2a", 0.3407, 0.8379, 0.6731], ["H", "2a", 0.3898, 0.3412, 0.8936], ["H", "2a", 0.3394, 0.2888, 0.0978], ["H", "2a", 0.4323, 0.6727, 0.3969], ["H", "2a", 0.3468, 0.3835, 0.2003], ["H", "2a", 0.3846, 0.1558, 0.492], ["H", "2a", 0.373, 0.514, 0.1094], ["C", "2a", 0.0497, 0.9126, 0.5749], ["C", "2a", 0.0727, 0.0044, 0.7211], ["C", "2a", 0.1706, 0.9108, 0.6581], ["C", "2a", 0.1446, 0.5988, 0.3005], ["C", "2a", 0.1708, 0.5048, 0.4484], ["C", "2a", 0.2014, 0.8557, 0.9318], ["C", "2a", 0.2063, 0.4182, 0.6032], ["C", "2a", 0.2635, 0.5984, 0.3835], ["C", "2a", 0.2978, 0.8688, 0.8457], ["C", "2a", 0.3027, 0.5036, 0.5364], ["C", "2a", 0.2934, 0.9892, 0.2105], ["C", "2a", 0.3324, 0.4153, 0.6855], ["C", "2a", 0.3429, 0.0865, 0.3612], ["C", "2a", 0.4395, 0.9986, 0.2959], ["C", "2a", 0.4223, 0.3904, 0.1399], ["C", "2a", 0.4685, 0.0881, 0.4433], ["O", "2a", 0.0871, 0.0683, 0.197], ["O", "2a", 0.1596, 0.9965, 0.9679], ["O", "2a", 0.1749, 0.7126, 0.9654], ["O", "2a", 0.1803, 0.0172, 0.8036], ["O", "2a", 0.2584, 0.3222, 0.9302], ["O", "2a", 0.3641, 0.9013, 0.1506]], "relaxed_in": "r²SCAN+rVV10", "starting_structure": "a measured one from the Crystallography Open Database"}, "ground_state": {"method": "r²SCAN+rVV10", "program": "dft", "energy_above_hull_meV_per_atom": 160, "band_gap_eV": 2.8, "magnetic_order": "none"}, "notes_on_the_results": {"notes": ["With 2% less and more volume (steps of 0.02 in ln V), and the shape and atoms relaxed, the pressure changes by +0.40 and −0.32 GPa, which is a bulk modulus of 18.1 GPa. Each 1% of volume changes a by 0.60%, b by 0.28% and c by 0.14%, and the angles too.", "The r²SCAN+rVV10 gap changes by −20 meV when squeezed and by +21 meV when stretched, so dE/d ln V is 1.03 eV and dE/dP is −56.9 meV per GPa.", "The least direct gap changes by −18 meV when squeezed and by +18 meV when stretched, so its dE/d ln V is 0.89 eV and its dE/dP is −49.2 meV per GPa.", "A slope of under 1 eV in the volume is within the method's error, so even its sign is unsure.", "The remaining notes are on the crystal's structure and ground state.", "Its volume ends 6% smaller than in the measured structure from which it began. The calculation leaves out thermal and zero-point expansion."]}, "run_times": {"this_property": ["r²SCAN+rVV10 relaxation in a fixed cell, 9 runs (74 atoms, 72 k-points): from 86 s (7 steps) to 5.6 min (11 steps) on 16 vCPUs, summing to 32 min.", "r²SCAN+rVV10 single point with band energies, 3 runs (74 atoms, 16 k-points, bands at 45 k-points): 41 to 76 s each on 16 vCPUs (Intel Xeon), summing to 2.8 min.", "Together these used 9.2 vCPU-hours."]}}